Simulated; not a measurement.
{"material": "amorphous SiO₂/largely crystalline HfO₂ with an oxide layer of 75% P and 25% Pr", "family": "dipole layers between amorphous silica and largely crystalline hafnia", "design": {"dopant": "P", "codopant": "Pr", "share": 25}, "added_cations_1e14_per_cm2": {"P": 5.44, "Pr": 1.81}, "method": "Learned potentials made this structure. NEP89 quenched the two films, and PET-MAD relaxed them, and then, with every mass set to 25 u, melted the middle of the stack at 5000 K, held it at 3200 K for 4.5 ps, cooled it to 1400 K in 9 ps and then to 100 K, and relaxed it. r²SCAN in our DFT code at 500 eV (PAW, Γ point, dipole correction) then relaxed it for up to 12 steps, towards 0.12 eV/Å. Atoms tagged 0 stayed where the potentials put them, and those tagged 2 moved as one body. The undoped stacks' and crystalline oxides' values were calculated beforehand in our DFT code, with the same PAW files. A threshold shift is the vacuum step of a blank, which is the same stack with a layer of HfO₂, less this stack's. The learned potential is poor for open 4f shells, so it melted La in place of Pr, and only the DFT relaxation tells the two apart. There Pr is trivalent, with its 4f electrons held in the core, so their levels are left out of the gap. In trials with P alone, no chain of bonds joined the silica to the hafnia in 3 of 16 cells. The shift of such a cell is that of two separate faces with the oxide between them, and not of a bonded gate stack.", "check_against_measurements": "This method missed its check: for six elements, differences between mean shifts were 0.32 V off, where 0.25 was allowed and predicting no change gives 0.44. That supports a large change's direction, and not its size. The other quantities are unchecked. No measured shift was compared for P. No measured shift was compared for Pr.", "limits": "There is no silicon channel, gate metal or fixed charge, and the layer was put at the interface by hand. The potentials have no explicit long-range electrostatics. PET-MAD's energies favour large dipoles more than r²SCAN's do, so it probably exaggerates differences between layers. The slab's free faces can set its gap. The melt's height is fixed by an assumed volume for each oxide, which the added thickness mostly repeats.", "note": "This is one small glass. Its step scatters from glass to glass by 0.6 to 1.2 V, depending on the layer, so only the mean of many is a prediction. A state's shares are as our DFT code divides it among the atoms, and another division would give other shares.", "caution": "Some of these results are doubtful; see the notes after them.", "zero_of_the_shifts": "The blank only adds HfO₂ to HfO₂, which should shift nothing, yet its vacuum step lies 0.26 ± 0.05 V from that of the stack with no layer, for an unknown cause. So the zero of these shifts is unsure by about that much, and those from the blank were mostly more negative than the measured ones.", "threshold_shift_of_all_cells_V": {"mean": -0.481, "standard_error": 0.098, "cells": 127, "mean_from_the_stack_with_no_layer": -0.208}, "r2SCAN": {"vacuum_step_hafnia_less_silica_eV": -1.051, "slab_gap_eV": 4.293, "highest_filled_state_shares": {"O": 0.96, "Si": 0.01, "Hf": 0.01, "P": 0.02, "Pr": 0.0}, "lowest_empty_state_shares": {"O": 0.41, "Si": 0.0, "Hf": 0.58, "P": 0.0, "Pr": 0.0}, "threshold_shift_V": -0.567, "largest_force_left_eV_per_angstrom": 0.102, "dopants": {"P": {"effective_coordination_number": 3.93, "oxygen_bond_angstrom": 1.535, "share_of_its_oxygens_on_Si": 0.22, "share_of_its_oxygens_on_Hf": 0.61}, "Pr": {"effective_coordination_number": 5.39, "oxygen_bond_angstrom": 2.42, "share_of_its_oxygens_on_Si": 0.42, "share_of_its_oxygens_on_Hf": 0.42}}, "Si_O_Si_bridges": 44, "oxygens_on_one_Si": 9, "O_O_bonds": 0}, "structure_from_the_learned_potentials": {"cell_angstrom": [10.5, 10.5, 30.0], "elements": "O O O O O O Si Si O Si Si O Si Si O O O Si O O O O O Si O Si O O O O O O Si O O Si Si Si O Si O O O O Si O O O Si O O Si Si Si O Si O O O Si O Si O O O Si O O O Si O O O Hf O Hf O O Hf O O O O O Hf Hf O O O O O O Hf O Hf O O O O Hf O O O O O O Hf Hf Hf Hf O O Hf O O O Hf Hf O O O Hf O O O Hf Hf Hf O Hf O O O Hf Hf O O Hf O O O O O Hf O O O O P Pr P O O O O P P O O P O O Pr O O O O O O P", "tags": "01001011010111000000111110000110010111011001010100001110001000111111111121122112221212221211211211112221111212112222212221212222212112111211211111111111111111111111111111", "positions_angstrom": [[6.141, 8.973, 7.302], [10.407, 4.535, 11.254], [9.391, 1.949, 9.061], [10.166, 5.298, 6.255], [0.965, 7.949, 10.021], [6.963, 2.756, 8.414], [8.338, 3.206, 9.144], [1.426, 8.234, 14.487], [1.742, 6.793, 5.483], [4.368, 8.573, 10.399], [8.683, 5.002, 6.862], [8.584, 0.228, 11.155], [8.901, 4.422, 11.736], [4.126, 8.243, 16.003], [5.403, 3.307, 6.456], [3.148, 7.397, 7.66], [1.824, 9.548, 7.984], [3.17, 6.574, 6.256], [3.683, 3.306, 8.434], [4.172, 9.455, 9.051], [5.788, 8.841, 11.058], [6.918, 9.918, 13.221], [8.454, 5.833, 12.316], [3.68, 3.426, 10.073], [4.265, 7.006, 10.024], [0.199, 6.823, 6.006], [8.494, 9.266, 6.578], [4.538, 7.1, 5.527], [6.724, 8.22, 5.006], [4.059, 2.149, 11.005], [8.767, 3.268, 12.918], [7.877, 6.436, 6.64], [0.592, 8.653, 8.572], [2.199, 3.967, 10.383], [10.077, 9.801, 9.055], [9.014, 0.393, 9.577], [1.716, 7.881, 11.474], [6.804, 8.642, 14.299], [7.638, 0.006, 8.816], [7.372, 6.997, 11.947], [3.043, 8.034, 14.824], [3.407, 5.007, 6.507], [8.854, 4.558, 8.435], [1.891, 6.281, 11.756], [5.357, 8.448, 5.944], [7.067, 4.141, 14.556], [4.016, 9.436, 6.287], [5.535, 8.724, 15.369], [8.147, 7.855, 5.796], [7.968, 3.675, 6.176], [6.979, 1.038, 6.468], [7.304, 10.127, 7.289], [5.226, 1.644, 12.01], [5.312, 5.809, 9.906], [6.574, 7.305, 13.359], [4.506, 4.257, 7.423], [0.11, 7.644, 7.408], [5.345, 5.358, 8.336], [8.222, 8.837, 15.023], [3.329, 9.028, 7.735], [9.567, 7.525, 5.028], [6.842, 2.643, 6.804], [7.988, 3.708, 10.625], [0.895, 9.59, 15.249], [3.092, 8.745, 11.392], [7.086, 9.809, 11.549], [4.746, 4.499, 10.65], [3.216, 0.373, 15.42], [8.097, 8.389, 11.543], [1.462, 4.744, 11.573], [1.05, 8.505, 12.862], [4.434, 1.058, 13.346], [10.352, 3.578, 24.992], [1.672, 0.12, 17.049], [6.899, 7.615, 21.131], [10.35, 10.268, 23.467], [5.1, 9.15, 23.179], [8.117, 4.996, 19.297], [5.042, 6.602, 20.84], [5.099, 6.428, 22.98], [5.101, 3.898, 23.17], [6.848, 3.579, 24.989], [1.635, 2.575, 20.362], [8.6, 9.153, 23.174], [5.209, 1.304, 20.877], [6.85, 5.017, 23.46], [10.352, 6.384, 24.932], [10.348, 1.135, 24.944], [0.586, 3.56, 17.909], [1.599, 9.148, 23.175], [9.483, 2.269, 19.226], [10.229, 6.723, 17.907], [1.599, 7.676, 24.564], [3.457, 0.065, 21.287], [2.674, 3.309, 18.849], [8.601, 3.903, 23.178], [6.473, 2.534, 18.159], [4.433, 2.87, 19.935], [8.828, 7.959, 19.491], [6.943, 9.101, 19.761], [5.108, 1.177, 22.983], [8.6, 6.43, 22.977], [3.347, 8.824, 24.994], [5.265, 10.464, 19.381], [3.311, 7.759, 20.703], [5.084, 5.428, 18.945], [6.53, 3.891, 19.566], [1.6, 2.429, 24.568], [8.473, 6.232, 20.767], [5.099, 7.677, 24.566], [2.574, 1.809, 17.574], [10.334, 5.517, 21.289], [10.352, 5.015, 23.46], [3.35, 6.382, 24.936], [1.604, 6.425, 22.978], [10.348, 8.825, 24.991], [3.35, 10.262, 23.466], [1.717, 6.251, 20.762], [6.849, 6.385, 24.935], [6.85, 8.826, 24.992], [8.601, 1.183, 22.983], [1.568, 0.761, 20.845], [1.602, 3.896, 23.174], [10.248, 0.121, 21.304], [3.351, 3.576, 24.991], [3.351, 5.014, 23.461], [8.599, 7.68, 24.562], [5.102, 2.431, 24.565], [3.352, 1.134, 24.935], [8.572, 1.131, 20.636], [1.596, 1.176, 22.985], [6.633, 5.152, 21.32], [6.091, 4.876, 16.786], [6.85, 10.268, 23.467], [6.865, 2.988, 16.337], [6.875, 10.403, 21.364], [8.139, 0.018, 19.139], [8.6, 2.43, 24.569], [0.725, 6.898, 14.951], [5.349, 7.959, 19.164], [6.854, 1.136, 24.943], [2.065, 5.291, 19.092], [6.963, 2.424, 20.889], [3.708, 9.203, 19.349], [5.168, 2.032, 15.555], [6.159, 0.684, 11.189], [0.769, 7.866, 19.888], [10.447, 1.26, 17.064], [7.436, 2.985, 13.663], [9.474, 10.421, 14.03], [4.801, 5.391, 17.388], [2.024, 10.326, 19.108], [7.734, 1.789, 14.588], [3.468, 5.302, 21.384], [0.816, 3.735, 15.187], [9.955, 2.545, 17.775], [3.98, 1.491, 14.787], [3.626, 4.45, 17.164], [0.04, 9.23, 17.905], [1.485, 2.963, 14.104], [4.411, 6.754, 16.77], [6.261, 2.776, 12.667], [1.22, 5.54, 16.651], [3.385, 9.026, 17.263], [0.811, 1.692, 13.692], [6.644, 6.276, 10.668], [3.016, 2.724, 14.575], [8.82, 3.108, 16.905], [1.818, 3.944, 12.937], [10.252, 8.001, 18.715]]}, "structure_after_r2SCAN": {"cell_angstrom": [10.5, 10.5, 30.0], "elements": "O O O O O O Si Si O Si Si O Si Si O O O Si O O O O O Si O Si O O O O O O Si O O Si Si Si O Si O O O O Si O O O Si O O Si Si Si O Si O O O Si O Si O O O Si O O O Si O O O Hf O Hf O O Hf O O O O O Hf Hf O O O O O O Hf O Hf O O O O Hf O O O O O O Hf Hf Hf Hf O O Hf O O O Hf Hf O O O Hf O O O Hf Hf Hf O Hf O O O Hf Hf O O Hf O O O O O Hf O O O O P Pr P O O O O P P O O P O O Pr O O O O O O P", "tags": "01001011010111000000111110000110010111011001010100001110001000111111111121122112221212221211211211112221111212112222212221212222212112111211211111111111111111111111111111", "positions_angstrom": [[6.141, 8.973, 7.302], [10.361, 4.538, 11.166], [9.391, 1.949, 9.061], [10.166, 5.298, 6.255], [0.946, 7.871, 9.959], [6.963, 2.756, 8.414], [8.336, 3.205, 9.138], [1.325, 8.077, 14.325], [1.742, 6.793, 5.483], [4.328, 8.554, 10.394], [8.683, 5.002, 6.862], [8.58, 0.211, 11.164], [8.872, 4.432, 11.696], [3.992, 8.078, 15.815], [5.403, 3.307, 6.456], [3.148, 7.397, 7.66], [1.824, 9.548, 7.984], [3.17, 6.574, 6.256], [3.683, 3.306, 8.434], [4.172, 9.455, 9.051], [5.736, 8.8, 11.074], [6.883, 9.864, 13.178], [8.446, 5.842, 12.285], [3.648, 3.413, 10.056], [4.229, 6.993, 10.003], [0.199, 6.823, 6.006], [8.494, 9.266, 6.578], [4.538, 7.1, 5.527], [6.724, 8.22, 5.006], [4.037, 2.113, 10.931], [8.74, 3.26, 12.855], [7.877, 6.436, 6.64], [0.592, 8.653, 8.572], [2.149, 3.92, 10.31], [10.077, 9.801, 9.055], [9.014, 0.391, 9.585], [1.682, 7.803, 11.406], [6.737, 8.584, 14.264], [7.638, 0.006, 8.816], [7.344, 6.98, 11.907], [2.961, 7.933, 14.587], [3.407, 5.007, 6.507], [8.854, 4.558, 8.435], [1.9, 6.212, 11.698], [5.357, 8.448, 5.944], [6.994, 4.044, 14.467], [4.016, 9.436, 6.287], [5.419, 8.628, 15.279], [8.147, 7.855, 5.796], [7.968, 3.675, 6.176], [6.979, 1.038, 6.468], [7.304, 10.127, 7.289], [5.197, 1.577, 11.918], [5.276, 5.797, 9.903], [6.534, 7.263, 13.303], [4.506, 4.257, 7.423], [0.11, 7.644, 7.408], [5.345, 5.358, 8.336], [8.122, 8.786, 15.025], [3.329, 9.028, 7.735], [9.567, 7.525, 5.028], [6.842, 2.643, 6.804], [7.941, 3.721, 10.598], [0.769, 9.417, 15.081], [3.028, 8.713, 11.354], [7.047, 9.77, 11.512], [4.683, 4.503, 10.653], [3.101, 0.19, 15.236], [8.063, 8.37, 11.473], [1.417, 4.694, 11.5], [0.917, 8.404, 12.729], [4.372, 0.929, 13.197], [10.123, 3.324, 24.744], [1.52, -0.094, 16.858], [6.675, 7.365, 20.873], [10.121, 10.015, 23.219], [4.872, 8.896, 22.932], [7.885, 4.742, 19.049], [4.798, 6.362, 20.609], [4.871, 6.174, 22.732], [4.872, 3.645, 22.922], [6.619, 3.325, 24.742], [1.495, 2.371, 20.171], [8.371, 8.9, 22.926], [5.012, 1.051, 20.637], [6.621, 4.763, 23.213], [10.124, 6.131, 24.684], [10.119, 0.881, 24.696], [0.449, 3.292, 17.728], [1.37, 8.895, 22.927], [9.385, 1.94, 19.008], [9.964, 6.484, 17.627], [1.37, 7.422, 24.316], [3.232, -0.171, 21.038], [2.507, 3.112, 18.656], [8.372, 3.65, 22.93], [6.334, 2.262, 17.964], [4.263, 2.637, 19.71], [8.598, 7.698, 19.24], [6.718, 8.843, 19.493], [4.879, 0.924, 22.735], [8.371, 6.177, 22.73], [3.118, 8.571, 24.746], [5.038, 10.219, 19.145], [3.065, 7.519, 20.513], [4.796, 5.194, 18.729], [6.281, 3.653, 19.342], [1.371, 2.176, 24.321], [8.244, 5.977, 20.509], [4.871, 7.424, 24.319], [2.425, 1.578, 17.428], [10.101, 5.262, 21.042], [10.124, 4.761, 23.213], [3.122, 6.128, 24.688], [1.376, 6.172, 22.73], [10.12, 8.572, 24.743], [3.121, 10.009, 23.218], [1.48, 6.014, 20.521], [6.621, 6.131, 24.687], [6.622, 8.573, 24.745], [8.372, 0.929, 22.735], [1.342, 0.552, 20.607], [1.373, 3.642, 22.926], [10.034, -0.124, 21.07], [3.123, 3.322, 24.743], [3.122, 4.761, 23.213], [8.37, 7.427, 24.315], [4.873, 2.177, 24.317], [3.124, 0.88, 24.687], [8.358, 0.86, 20.384], [1.367, 0.922, 22.738], [6.404, 4.904, 21.079], [5.879, 4.623, 16.646], [6.622, 10.015, 23.22], [6.724, 2.782, 16.176], [6.661, 10.138, 21.112], [7.928, -0.244, 18.889], [8.372, 2.177, 24.322], [0.695, 6.707, 14.768], [5.084, 7.711, 18.956], [6.626, 0.882, 24.695], [1.848, 5.104, 18.83], [6.761, 2.169, 20.63], [3.469, 8.969, 19.169], [5.042, 1.859, 15.408], [6.147, 0.633, 11.094], [0.534, 7.594, 19.618], [10.289, 1.036, 16.775], [7.4, 2.924, 13.554], [9.382, 10.338, 13.898], [4.572, 5.185, 17.163], [1.779, 10.07, 18.896], [7.691, 1.687, 14.423], [3.234, 5.043, 21.129], [0.632, 3.485, 15.006], [9.818, 2.288, 17.563], [3.862, 1.318, 14.631], [3.378, 4.284, 16.882], [-0.178, 8.983, 17.655], [1.375, 2.782, 13.924], [4.265, 6.558, 16.518], [6.229, 2.713, 12.555], [0.984, 5.273, 16.471], [3.193, 8.805, 17.07], [0.741, 1.522, 13.426], [6.621, 6.257, 10.635], [2.891, 2.543, 14.422], [8.678, 2.906, 16.755], [1.738, 3.833, 12.83], [10.015, 7.751, 18.446]]}, "notes_on_the_results": {"known_limit": "Where our DFT code holds a lanthanide's 4f shell in the core, it uses pslibrary's PAW files with an added f projector. That projector was set by agreement with VASP, so a repeat in VASP isn't wholly independent. "}, "run_times": ["melt and quench of 2 cells with the learned potential PET-MAD, 64 runs (170 atoms): 2,153 to 7,219 s each on 4 vCPUs (AMD EPYC, Intel Xeon).", "r²SCAN relaxation in our DFT code, 128 runs (170 atoms): 154 to 1,458 s each on 16 vCPUs (AMD EPYC, Intel Xeon).", "HSE06 single point in our DFT code, 4 runs (170 atoms): 589 to 889 s each on 16 vCPUs (AMD EPYC, Intel Xeon)."]}